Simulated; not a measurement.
{"property": "core-level binding energies and their shifts (XPS)", "surface": "bare amorphous InGaZnO₄", "species": "InMe2(dmp) ((3-dimethylaminopropyl)dimethylindium), adsorbed whole. Its In is bonded to 1 O of the surface; 1 of its C is bonded to 1 Ga of the surface. Within the adsorbate 1 In–C bond opened.", "structure_from": "r²SCAN+rVV10 in our DFT code relaxed it, after a search with a learned potential. It's the lowest structure found in which the adsorbate stays whole, but the search also met a lower product of a reaction. In that functional it lies at -2.10 eV from the clean slab and the free adsorbate.", "series": ["Core levels after adsorption of compounds of In on bare amorphous InGaZnO₄, changing the ligands"], "slab": "The slab was cut from a glass that the learned potential PET-MAD-S 1.6 quenched from the melt, and that r²SCAN+rVV10 relaxed to zero stress. Its lower part is held, and carries three split water molecules. That potential placed the water, and annealed the slab, and r²SCAN+rVV10 then chose among several forms. Here its cell has 51 O, 12 Zn, 13 In, 12 Ga, 24 H, 7 C and N in all, on 1.16 nm², which makes 0.86 of the added species per nm². This is one patch of 1.2 nm² of one glass, whose sites differ from each other and from other patches'.", "definition": "A binding energy is the energy that takes one electron out of that atom's core shell, with the other electrons relaxed and the nuclei held, as in the main line of an X-ray photoelectron spectrum (XPS). It counts from the clean face's vacuum level, with the substrate's own lines held where they are on the clean face, as spectra are aligned in practice. A measured spectrum counts from the sample's Fermi level, and so lies several eV lower, so it's the distances between the lines here, the substrate's included, that compare with one. A shift is this line less the other, so that a positive one is a higher binding energy. Its initial-state part is the change in the depth of the shell's Kohn–Sham level without a hole, and its final-state part is the rest, which is negative where the hole is better screened. Satellites, multiplets and vibrations are left out.", "method": "Plane-wave PAW DFT in VASP 6.6.1, in r²SCAN, HSE06 and PBEsol, all on that one structure, with a cutoff of 450 eV, real-space projectors, Gaussian smearing of 0.05 eV, the Γ point, and the Coulomb kernel cut off across the vacuum. The PAW files are O, Zn, In_d, Ga_d, H, C and N_GW. Each energy is the difference of two self-consistent total energies, with and without the hole (ΔSCF). The hole is spherical and has no spin, and the rest of the core is frozen. The runs have no spin. The electron leaves the slab. Our own classical correction turns the thin slab, with a hole in every cell, into a thick solid with one hole. It treats the hole as a charge in a layered dielectric (after Komsa and Pasquarello, Phys. Rev. Lett. 110, 095505, 2013), whose permittivity is the slab's own answer to a field in r²SCAN. With a hole the bands' fillings are held, with few or no empty bands, so VASP's warnings of too few bands and of their order are expected. The energy is minimised until a step gains under 3 meV, or for at most 16 steps (twice, if those still gain over 30), in PBEsol from the ground state's orbitals, and then in each other functional from the last one's. That aims at the state which grows out of the ground state, though where the hole pulls an empty level down, electrons can drift into it. Charges are Bader's, from critic2, and count the hole's own. They're only a rough guide to a shift, since a hole makes its atom's basin swell, and the border between two atoms of one element moves easily. So a species' gain of Bader electrons overstates what the hole draws from the slab, most of all where its atom is bonded to the surface. A bond here is a distance within about 0.4 Å of the sum of two covalent radii.", "scale": "The calculation gives only differences, so each functional is made to match one measured line of each element, which no shift depends on: In 3d5/2 at 443.9 eV from the Fermi level in indium (as given by the X-Ray Data Booklet), with HSE06 made to match r²SCAN on InMe3 gas instead; C 1s at 290.84 eV in CH4 gas (as given by Wang and Chong, 2025); N 1s at 405.52 eV in NH3 gas (as given by Jana and Herbert, 2023); O 1s at 539.9 eV in H2O gas (as given by Ozaki et al., 2016); Ga 2p3/2 at 1116.4 eV from the Fermi level in gallium (as given by the X-Ray Data Booklet), with HSE06 made to match r²SCAN on GaMe3 gas instead; Zn 2p3/2 at 1021.8 eV from the Fermi level in zinc (as given by the X-Ray Data Booklet), with HSE06 made to match r²SCAN on ZnMe2 gas instead. ", "known_errors": "Our lab check was on OH, water and small molecules on oxides, half of them on TiO₂. r²SCAN missed 14 measured shifts between two lines of one element in one sample by 0.30 eV on average, or 11% of their mean size (HSE06 by 0.31 eV and PBEsol by 0.29 eV), and by 1.1 at most, and had the right sign in 14 of the 14 of 0.2 eV or more. It missed 4 distances between lines of unlike elements by 0.34 eV on average, or 0.16% (HSE06 by 0.26 eV and PBEsol by 0.53 eV), and by 0.5 at most. That met our own marks. It had no case like this one, with such a species on this sort of substrate, so these values' errors may be larger. The scale of In, Ga and Zn is set in a metallic crystal, and carries over to other materials less well. On such scales r²SCAN's binding energies of gases were off from measurements by -0.1 to +0.1 eV for Sn, -1.2 to -0.3 eV for Ti, -1.1 to -0.3 eV for Cr, +0.3 to +0.4 eV for Fe and +0.2 to +0.9 eV for Co (at most 0.3%), and no other element was tested. A distance between such a line and another element's has that error too, and shifts between like compounds should be surer. On the molecules by which we chose the PAW files, r²SCAN's shifts differed on average from those of all-electron PySCF, whose whole core relaxes, by 0.04 eV for In (2%; 3 molecules; 0.08 eV in the final-state part alone), 0.05 eV for C (1%; 10 molecules; 0.03 eV in the final-state part alone), 0.04 eV for N (1%; 8 molecules; 0.02 eV in the final-state part alone), 0.03 eV for O (2%; 8 molecules; 0.05 eV in the final-state part alone), 0.04 eV for Ga (2%; 4 molecules; 0.29 eV in the final-state part alone) and 0.14 eV for Zn (6%; 3 molecules; 0.29 eV in the final-state part alone). In tests on a few insulators and semiconductors, a line moved by 0.03 eV on average and 0.16 at most with the holes twice as far apart, at the same coverage (21 holes, in PBEsol); by 0.03 eV on average and 0.10 at most with a thicker slab (9 holes, in PBEsol); by 0.01 eV on average and 0.08 at most with a finer k-mesh (15 holes, in PBEsol); by 0.03 eV on average and 0.13 at most with a cutoff of 600 eV and exact projectors (9 holes, in r²SCAN). Between our thin slabs of one compound, the distance of the substrate's own lines from each other varies by up to about 0.4 eV (0.7 in SrTiO₃). No shift of a surface species from a free molecule was checked against measurements, and such a one also has the error of the face's vacuum level. The lines are for this coverage, and include the field of the species in the other cells. In three PBEsol tests outside metals, a quarter of the coverage moved a line by 0.14 to 0.37 eV, or 14 to 27% of the species' change to the vacuum level. A line also depends on its structure: bonds 0.02 Å shorter moved one molecule's Hf 4f by 0.22 eV.", "doubts_on_the_structure": ["It counts as whole, but has 1 In–C bond stretched by over 18%, and so has gone part of the way to a reaction."], "substrate": {"about": "Its own lines are of a hole on one atom near the clean slab's middle, which is only 5 Å under its outermost atoms, moved by their initial-state shifts to the mean of that element's atoms there.", "binding_energy_eV": {"In 3d5/2": {"r²SCAN": 450.38, "HSE06": 450.5, "PBEsol": 450.19}, "Ga 2p3/2": {"r²SCAN": 1123.01, "HSE06": 1123.15, "PBEsol": 1122.76}, "Zn 2p3/2": {"r²SCAN": 1027.16, "HSE06": 1027.3, "PBEsol": 1027.0}, "O 1s": {"r²SCAN": 536.04, "HSE06": 536.05, "PBEsol": 536.09}}, "standard_deviation_of_those_atoms'_levels_in_r²SCAN_eV": {"In": 0.25, "Ga": 0.2, "Zn": 0.23, "O": 0.27}, "electronic_permittivity_in_the_slab's_middle_in_r²SCAN": 4.2, "change_of_the_vacuum_level_from_the_clean_face's_in_r²SCAN_eV": -2.02}, "lines": [{"line": "In 3d5/2", "atom": "In1", "which_is": "In in InMe2(dmp), bonded to 2 C and N, and to O of the surface", "atoms_like_it_with_itself": 1, "bond_lengths_ang": {"C": [2.16, 2.18], "N": [2.34], "surface O": [2.09]}, "height_over_the_clean_face's_outermost_heavy_atom_ang": 1.4, "binding_energy_eV": {"r²SCAN": 450.8, "HSE06": 450.87, "PBEsol": 450.66}, "shifts": [{"from": "the substrate's own line", "eV": {"r²SCAN": 0.42, "HSE06": 0.37, "PBEsol": 0.47}, "initial-state_part_in_r²SCAN_eV": 0.33, "final-state_part_in_r²SCAN_eV": 0.09}, {"from": "free InMe2(dmp)'s In bonded to 3 C and N", "eV": {"r²SCAN": 1.64, "HSE06": 1.72, "PBEsol": 1.5}, "initial-state_part_in_r²SCAN_eV": 2.47, "final-state_part_in_r²SCAN_eV": -0.83}], "in_r²SCAN": {"bader_charge_without_and_with_the_hole_e": [1.4, 1.77], "species'_gain_of_bader_electrons_with_the_hole": 0.17, "correction_for_the_hole's_images_already_included_eV": 3.12}}, {"line": "C 1s", "atom": "C2", "which_is": "C in InMe2(dmp), bonded to 2 H and C, and to Ga of the surface", "atoms_like_it_with_itself": 1, "bond_lengths_ang": {"H": [1.1, 1.1], "C": [1.53], "surface Ga": [2.0]}, "height_over_the_clean_face's_outermost_heavy_atom_ang": -0.4, "binding_energy_eV": {"r²SCAN": 289.28, "HSE06": 289.35, "PBEsol": 289.35}, "shifts": [{"from": "free InMe2(dmp)'s C bonded to 2 H, C and In", "eV": {"r²SCAN": 0.49, "HSE06": 0.51, "PBEsol": 0.4}, "initial-state_part_in_r²SCAN_eV": 1.61, "final-state_part_in_r²SCAN_eV": -1.12}], "in_r²SCAN": {"bader_charge_without_and_with_the_hole_e": [-0.31, -1.16], "species'_gain_of_bader_electrons_with_the_hole": 0.33, "correction_for_the_hole's_images_already_included_eV": 2.89}}, {"line": "N 1s", "atom": "N3", "which_is": "N in InMe2(dmp), bonded to 3 C and In", "atoms_like_it_with_itself": 1, "bond_lengths_ang": {"C": [1.47, 1.48, 1.49], "In": [2.34]}, "height_over_the_clean_face's_outermost_heavy_atom_ang": 2.5, "binding_energy_eV": {"r²SCAN": 406.64, "HSE06": 406.77, "PBEsol": 406.71}, "shifts": [{"from": "free InMe2(dmp)'s N bonded to 3 C and In", "eV": {"r²SCAN": 1.17, "HSE06": 1.23, "PBEsol": 1.08}, "initial-state_part_in_r²SCAN_eV": 2.11, "final-state_part_in_r²SCAN_eV": -0.94}], "in_r²SCAN": {"bader_charge_without_and_with_the_hole_e": [-1.13, -1.13], "species'_gain_of_bader_electrons_with_the_hole": 0.14, "correction_for_the_hole's_images_already_included_eV": 3.28}}, {"line": "C 1s", "atom": "C4", "which_is": "C in InMe2(dmp), bonded to 3 H and In", "atoms_like_it_with_itself": 1, "bond_lengths_ang": {"H": [1.09, 1.09, 1.09], "In": [2.16]}, "height_over_the_clean_face's_outermost_heavy_atom_ang": 2.5, "binding_energy_eV": {"r²SCAN": 290.11, "HSE06": 290.2, "PBEsol": 290.13}, "shifts": [{"from": "free InMe2(dmp)'s C bonded to 3 H and In", "eV": {"r²SCAN": 1.35, "HSE06": 1.41, "PBEsol": 1.26}, "initial-state_part_in_r²SCAN_eV": 2.22, "final-state_part_in_r²SCAN_eV": -0.87}], "in_r²SCAN": {"bader_charge_without_and_with_the_hole_e": [-0.4, -1.22], "species'_gain_of_bader_electrons_with_the_hole": 0.12, "correction_for_the_hole's_images_already_included_eV": 3.24}}, {"line": "C 1s", "atom": "C5", "which_is": "C in InMe2(dmp), bonded to 3 H and In", "atoms_like_it_with_itself": 1, "bond_lengths_ang": {"H": [1.09, 1.09, 1.1], "In": [2.18]}, "height_over_the_clean_face's_outermost_heavy_atom_ang": 0.8, "binding_energy_eV": {"r²SCAN": 290.27, "HSE06": 290.4, "PBEsol": 290.23}, "shifts": [{"from": "free InMe2(dmp)'s C bonded to 3 H and In", "eV": {"r²SCAN": 1.54, "HSE06": 1.64, "PBEsol": 1.38}, "initial-state_part_in_r²SCAN_eV": 2.73, "final-state_part_in_r²SCAN_eV": -1.19}], "in_r²SCAN": {"bader_charge_without_and_with_the_hole_e": [-0.36, -1.21], "species'_gain_of_bader_electrons_with_the_hole": 0.13, "correction_for_the_hole's_images_already_included_eV": 3.03}}, {"line": "C 1s", "atom": "C6", "which_is": "C in InMe2(dmp), bonded to 2 H, N and C", "atoms_like_it_with_itself": 1, "bond_lengths_ang": {"H": [1.09, 1.1], "N": [1.49], "C": [1.52]}, "height_over_the_clean_face's_outermost_heavy_atom_ang": 2.1, "binding_energy_eV": {"r²SCAN": 292.29, "HSE06": 292.39, "PBEsol": 292.24}, "shifts": [{"from": "free InMe2(dmp)'s C bonded to 2 H, N and C", "eV": {"r²SCAN": 0.89, "HSE06": 0.95, "PBEsol": 0.81}, "initial-state_part_in_r²SCAN_eV": 1.76, "final-state_part_in_r²SCAN_eV": -0.87}], "in_r²SCAN": {"bader_charge_without_and_with_the_hole_e": [0.34, -0.74], "species'_gain_of_bader_electrons_with_the_hole": 0.15, "correction_for_the_hole's_images_already_included_eV": 3.22}}, {"line": "C 1s", "atom": "C7", "which_is": "C in InMe2(dmp), bonded to 3 H and N", "atoms_like_it_with_itself": 1, "bond_lengths_ang": {"H": [1.09, 1.09, 1.1], "N": [1.48]}, "height_over_the_clean_face's_outermost_heavy_atom_ang": 2.4, "binding_energy_eV": {"r²SCAN": 292.43, "HSE06": 292.5, "PBEsol": 292.32}, "shifts": [{"from": "free InMe2(dmp)'s C bonded to 3 H and N", "eV": {"r²SCAN": 0.78, "HSE06": 0.85, "PBEsol": 0.7}, "initial-state_part_in_r²SCAN_eV": 1.59, "final-state_part_in_r²SCAN_eV": -0.81}], "in_r²SCAN": {"bader_charge_without_and_with_the_hole_e": [0.26, -0.79], "species'_gain_of_bader_electrons_with_the_hole": 0.11, "correction_for_the_hole's_images_already_included_eV": 3.28}}, {"line": "C 1s", "atom": "C8", "which_is": "C in InMe2(dmp), bonded to 3 H and N", "atoms_like_it_with_itself": 1, "bond_lengths_ang": {"H": [1.09, 1.09, 1.1], "N": [1.47]}, "height_over_the_clean_face's_outermost_heavy_atom_ang": 3.9, "binding_energy_eV": {"r²SCAN": 292.88, "HSE06": 292.97, "PBEsol": 292.76}, "shifts": [{"from": "free InMe2(dmp)'s C bonded to 3 H and N", "eV": {"r²SCAN": 1.21, "HSE06": 1.29, "PBEsol": 1.12}, "initial-state_part_in_r²SCAN_eV": 1.99, "final-state_part_in_r²SCAN_eV": -0.78}], "in_r²SCAN": {"bader_charge_without_and_with_the_hole_e": [0.25, -0.8], "species'_gain_of_bader_electrons_with_the_hole": 0.13, "correction_for_the_hole's_images_already_included_eV": 3.43}}, {"line": "C 1s", "atom": "C9", "which_is": "C in InMe2(dmp), bonded to 2 H and 2 C", "atoms_like_it_with_itself": 1, "bond_lengths_ang": {"H": [1.09, 1.1], "C": [1.52, 1.53]}, "height_over_the_clean_face's_outermost_heavy_atom_ang": 0.7, "binding_energy_eV": {"r²SCAN": 290.8, "HSE06": 290.87, "PBEsol": 290.79}, "shifts": [{"from": "free InMe2(dmp)'s C bonded to 2 H and 2 C", "eV": {"r²SCAN": 0.44, "HSE06": 0.48, "PBEsol": 0.36}, "initial-state_part_in_r²SCAN_eV": 1.47, "final-state_part_in_r²SCAN_eV": -1.03}], "in_r²SCAN": {"bader_charge_without_and_with_the_hole_e": [0.05, -1.07], "species'_gain_of_bader_electrons_with_the_hole": 0.18, "correction_for_the_hole's_images_already_included_eV": 3.04}}, {"line": "O 1s", "atom": "O10", "which_is": "surface O bonded to 2 Ga, and to In of the species", "atoms_like_it_with_itself": 1, "bond_lengths_ang": {"Ga": [1.82, 2.06], "species In": [2.09]}, "height_over_the_clean_face's_outermost_heavy_atom_ang": -0.3, "binding_energy_eV": {"r²SCAN": 536.1, "HSE06": 536.11, "PBEsol": 536.18}, "shifts": [{"from": "the substrate's own line", "eV": {"r²SCAN": 0.06, "HSE06": 0.06, "PBEsol": 0.09}, "initial-state_part_in_r²SCAN_eV": -0.03, "final-state_part_in_r²SCAN_eV": 0.09}], "in_r²SCAN": {"bader_charge_without_and_with_the_hole_e": [-1.28, -0.79], "correction_for_the_hole's_images_already_included_eV": 2.91}}, {"line": "Ga 2p3/2", "atom": "Ga11", "which_is": "surface Ga bonded to 4 O, and to C of the species", "atoms_like_it_with_itself": 1, "bond_lengths_ang": {"O": [1.9, 1.92, 2.06, 2.12], "species C": [2.0]}, "height_over_the_clean_face's_outermost_heavy_atom_ang": -1.6, "binding_energy_eV": {"r²SCAN": 1122.52, "HSE06": 1122.64, "PBEsol": 1122.31}, "shifts": [{"from": "the substrate's own line", "eV": {"r²SCAN": -0.49, "HSE06": -0.52, "PBEsol": -0.45}, "initial-state_part_in_r²SCAN_eV": -0.47, "final-state_part_in_r²SCAN_eV": -0.02}], "in_r²SCAN": {"bader_charge_without_and_with_the_hole_e": [1.72, 2.05], "correction_for_the_hole's_images_already_included_eV": 2.78}}], "agreement_of_the_functionals": {"shifts_whose_sign_they_agree_on": 11, "shifts_whose_sign_they_disagree_on": 0, "other_shifts_within_0.1_eV_of_zero_in_one_or_more": 1, "their_mean_span": "0.14 eV, or 16% of the shifts' mean size"}, "clean_face's_top_atoms'_binding_energies_in_r²SCAN_eV": ["Ga bonded to 4 O, 2.5 Å deep: 1122.68", "Ga bonded to 4 O, 1.2 Å deep: 1123.17", "O bonded to Ga and In, 0.0 Å deep: 535.19", "In bonded to 4 O, 1.1 Å deep: 450.23", "O bonded to 2 Ga and Zn, 3.1 Å deep: 536.43", "O bonded to Zn and 2 Ga, 0.9 Å deep: 537.14", "O bonded to Ga, Zn and In, 2.0 Å deep: 536.06", "O bonded to Ga, Zn and In, 2.1 Å deep: 536.50", "O bonded to 3 Ga, 2.8 Å deep: 535.98", "O bonded to 3 Ga, 1.5 Å deep: 537.15", "O bonded to 2 Ga, 0.4 Å deep: 535.70"], "structure": {"about": "In Å, with z along the outward normal. The atoms with lines are numbered, and the rest of the species and the slab's nearest atoms follow.", "cell_ang": [[10.829, 0.0, 0.0], [0.318, 10.751, 0.0], [0.0, 0.0, 26.0]], "atoms": ["In1 0.00 0.00 0.00", "C2 -2.87 1.60 -1.86", "N3 -2.08 0.05 1.08", "C4 0.96 -1.63 1.04", "C5 0.73 1.96 -0.61", "C6 -3.15 1.00 0.64", "C7 -2.56 -1.34 0.99", "C8 -1.77 0.36 2.49", "C9 -3.67 0.87 -0.78", "O10 -0.90 -0.75 -1.74", "Ga11 -1.59 0.65 -3.08", "H 1.60 1.73 -1.26", "H 1.11 2.61 0.18", "H -0.04 2.49 -1.16", "H 2.03 -1.63 0.80", "H 0.86 -1.58 2.12", "H 0.54 -2.57 0.69", "H -2.32 2.44 -1.42", "H -3.56 2.08 -2.57", "H -4.68 1.29 -0.75", "H -3.84 -0.19 -1.03", "H -2.76 2.01 0.79", "H -3.98 0.86 1.35", "H -1.83 -2.00 1.47", "H -2.66 -1.63 -0.05", "H -3.52 -1.44 1.50", "H -1.00 -0.32 2.86", "H -2.67 0.26 3.11", "H -1.41 1.39 2.57", "Ga 0.26 -1.59 -2.87", "O -2.59 -0.02 -4.54", "O -0.76 2.25 -3.77", "O -0.09 -0.39 -4.15", "Zn 1.03 2.53 -3.35", "O 5.01 0.38 -3.12", "O 2.39 1.25 -3.95", "Zn -4.45 0.11 -4.43", "Ga -1.23 -0.77 -5.63", "O -3.65 4.11 -4.89", "Zn 4.40 2.07 -3.79", "O 2.10 -1.48 -2.35", "Zn 3.31 -0.31 -3.04", "O 1.43 4.37 -3.40", "O 0.57 -3.43 -2.99", "O 5.37 1.94 -5.50", "In -1.60 3.59 -5.14"]}, "run_times": ["the ground state of a slab in VASP, in PBEsol and then r²SCAN and then HSE06, with its answer to a field (120 atoms): 2,307 s on 16 vCPUs (AMD EPYC).", "a core hole of a slab in VASP, in PBEsol and then r²SCAN and then HSE06, 11 runs (120 atoms): 827 to 1,976 s each on 16 vCPUs (AMD EPYC, Intel Xeon)."]}